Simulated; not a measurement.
{"formula": "Cs3NaMn2I9", "space_group": "P-3m1", "property": "Bader charges", "method": {"name": "r²SCAN+U+rVV10 (U = 1.7 eV on Mn), with Bader's analysis of the density", "program": "our DFT code", "known_error": "In our tests on over 100 crystals, our DFT code's and VASP's mean charges of an element differed by 0.01 e in the median, and by about 0.3 e at most, in perchlorates, where our DFT code's match a calculation with all the electrons."}, "notes": ["Sites are numbered by element in the order of the structure's list, and are given only where an element's atoms differ by 0.05 e or more.", "A Bader charge is not an oxidation state: in a salt it's usually smaller, and in an alloy it also counts how the atoms share the space.", "Our own script averages the atoms' charges, and gives any maximum of the density on a bond between two like atoms of a non-metal or metalloid to those atoms.", "Electrons between the atoms, as in an electride, count as an atom's unless the density has a maximum there.", "The values leave out spin–orbit coupling.", "The remaining notes are on the crystal's structure and ground state.", "r²SCAN+U+rVV10 can choose the wrong magnetic order, or give one to a crystal that really has none."], "caution": "The crystal's structure or ground state is in some doubt; see the notes after the results.", "structure": {"cell": {"a": 8.239, "c": 10.187}, "sites": [["Cs", "1a", 0, 0, 0], ["Cs", "2d", "1/3", "2/3", 0.3387], ["Na", "1b", 0, 0, 0.5], ["Mn", "2d", "1/3", "2/3", 0.8309], ["I", "3e", 0.5, 0, 0], ["I", "6i", 0.171, 0.829, 0.6791]], "relaxed_in": "r²SCAN+U+rVV10 (U = 1.7 eV on Mn)", "starting_structure": "a calculated one from the Alexandria database"}, "values": {"mean_charges_e": {"Cs": 0.85, "Na": 0.85, "Mn": 1.22, "I": -0.65}, "charges_of_unlike_sites_e": {"I1": -0.61, "I2": -0.67}, "mean_basin_volumes_Å3": {"Cs": 40.9, "Na": 9.3, "Mn": 13.1, "I": 49.0}}, "ground_state": {"method": "r²SCAN+U+rVV10", "program": "our DFT code", "energy_above_hull_meV_per_atom": 55, "magnetic_order": "ferromagnetic"}, "notes_on_the_results": {"notes": ["The remaining notes are on the crystal's structure and ground state.", "The ground state's Fermi level lies about 0.2 eV below a gap of about 2.0 eV, with 1 hole between them for every 15 atoms.", "The crystal comes out as a metal with its U, which suits insulators: a U favours moments, and an order of charges or orbitals that would open a gap can be missed."]}, "run_times": {"this_property": ["Our DFT code, r²SCAN+U+rVV10 single point with Bader charges (15 atoms, 144 k-points, spin-polarised): 34 s on 16 vCPUs (AMD EPYC)."]}}